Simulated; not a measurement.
{"formula": "BaCaAu2Sb2", "space_group": "P-3m1", "property": "relaxed structure and formation energy", "method": {"name": "r²SCAN+rVV10", "program": "dft"}, "notes": ["A learned potential took the relaxation's first steps, and DFT finished it. No distortion of lower symmetry was looked for, except any that an order of spins or orbitals brings, so the crystal may be unstable against one.", "The values with spin–orbit coupling rest on a further run, with no atom moved. All the others leave it out.", "The hull is built from a list of measured and predicted phases of these elements, in the same method. Most of those were relaxed by a learned potential and then loosely by DFT, which in a few left the potential's cell as it was.", "In our tests the cohesive energies of 22 transition metals missed by 0.4 eV per atom on average, and a compound carries its elements' errors in proportion.", "The states at the Fermi level are averaged over about 0.1 eV.", "The formation energy is relative to bcc Ba, fcc Ca, fcc Au and rhombohedral Sb.", "Our list of phases has no other structure of this formula, so none was compared."], "values": {"formation_energy_eV_per_atom": -0.992, "energy_above_hull_meV_per_atom": 0, "cohesive_energy_eV_per_atom": 3.94, "band_gap_eV": 0.0, "states_at_fermi_level_per_eV_per_atom": 0.04, "unenhanced_sommerfeld_coefficient_mJ_per_K2_per_mol_of_atoms": 0.08, "density_g_per_cm3": 8.18, "volume_Å3_per_atom": 27.57, "magnetic_order": "none", "formation_energy_with_spin_orbit_eV_per_atom": -0.995, "band_gap_with_spin_orbit_eV": 0.0, "states_at_fermi_level_with_spin_orbit_per_eV_per_atom": 0.03, "dimensions_of_bonding": 3, "is_polar": false, "nearest_neighbours_Å": {"Au–Sb": 2.73, "Ca–Au": 3.26, "Ba–Sb": 3.55}, "neighbours": {"Ba": "6 Sb at 3.55 Å and 6 Au at 3.70 Å", "Ca": "6 Au at 3.26 Å and 6 Sb at 3.39 Å", "Au": "3 Sb at 2.73 Å, 3 Ca at 3.26 Å and 3 Ba at 3.70 Å", "Sb": "3 Au at 2.73 Å, 3 Ca at 3.39 Å and 3 Ba at 3.55 Å"}, "lowest_mixture_of_other_formulas": [{"formula": "BaAuSb", "space_group": "P6_3/mmc", "share_of_atoms": 0.5, "formation_energy_eV_per_atom": -1.061, "structure_is_from": "the Materials Project"}, {"formula": "CaAuSb", "space_group": "P6_3mc", "share_of_atoms": 0.5, "formation_energy_eV_per_atom": -0.91, "structure_is_from": "OQMD"}], "energy_above_that_mixture_meV_per_atom": -7}, "structure": {"cell": {"a": 4.704, "c": 8.635}, "sites": [["Ba", "1a", 0, 0, 0], ["Ca", "1b", 0, 0, 0.5], ["Au", "2d", "1/3", "2/3", 0.2918], ["Sb", "2d", "1/3", "2/3", 0.7353]], "relaxed_in": "r²SCAN+rVV10", "before_relaxation": {"source": "a calculated one from the Open Quantum Materials Database", "space_group": "P-3m1", "cell": {"a": 4.753, "c": 8.721}, "sites": [["Ba", "1a", 0, 0, 0], ["Ca", "1b", 0, 0, 0.5], ["Au", "2d", "1/3", "2/3", 0.2933], ["Sb", "2d", "1/3", "2/3", 0.7347]]}}, "notes_on_the_results": {"notes": ["The relaxed crystal is itself among the listed phases, one from OQMD.", "No lower state came from starting with parallel spins.", "It has no gap, as the valence and conduction bands overlap, by at least 0.37 eV.", "With spin–orbit coupling it has no gap, as the valence and conduction bands overlap by at least 0.21 eV. Without it there is none, as they overlap by at least 0.37 eV. The two overlaps come from different k-points, so a change in them needn't all be the coupling's."], "on_the_method": {"known_error": "On compounds with a large volume per atom in our tests, it missed measured formation enthalpies by 0.06 eV per atom and volumes by 1.7% on average. Its competing phases and elements may have used any of our builds. Put on one zero, their energies agreed within 0.13 meV per atom in nine of ten, but about one magnetic run in fifty ended in another state."}}, "run_times": {"relaxation_and_ground_state": ["The learned potential PET-MAD, first guess at the structure, which DFT may not use (6 atoms): 10 s on 4 vCPUs (AMD EPYC).", "r²SCAN+rVV10 single point, 5 runs (6 atoms): from 7 s (243 k-points, light settings) to 16 s (648 k-points) on 4 vCPUs (AMD EPYC), summing to 53 s.", "r²SCAN+rVV10 relaxation (6 atoms, 243 k-points, 6 steps): 8 s on 16 vCPUs (AMD EPYC).", "r²SCAN+rVV10 single point with band energies, 2 runs (6 atoms, 375 k-points): 10 s (bands at 161 k-points) and 12 s (bands at 574 k-points) on 16 vCPUs (AMD EPYC).", "r²SCAN+rVV10 single point with band energies, 2 runs (6 atoms, 375 k-points): 10 s (bands at 28 k-points) and 14 s (bands at 30 k-points) on 4 vCPUs (AMD EPYC).", "r²SCAN+rVV10 single point with density of states (6 atoms, 144 k-points, 1,152-point k-mesh for the density of states): 11 s on 4 vCPUs (AMD EPYC).", "r²SCAN+rVV10+SOC single point with density of states (6 atoms, 144 k-points, 1,152-point k-mesh for the density of states): 21 s on 16 vCPUs (AMD EPYC).", "r²SCAN+rVV10+SOC single point with band energies (6 atoms, 144 k-points, bands at 10 k-points): 9 s on 16 vCPUs (AMD EPYC).", "Together these used 23 vCPU-minutes."]}}